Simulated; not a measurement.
{"conductor": "CoSi2 (fluorite)", "boundary": "Σ9 (221)[1-10] symmetric tilt boundary", "disorientation_deg": 38.9, "guest": "C as an interstitial", "series": ["The resistance that guests add to the Σ9 (221)[1-10] symmetric tilt boundary of CoSi2 (fluorite)", "The resistance that C adds to conductors' grain boundaries"], "method": "Landauer transmission at zero bias between two semi-infinite perfect crystals, from plane-wave PAW DFT in our DFT code, in r²SCAN, PBEsol and LAK (the meta-GGA of Lebeda, Aschebrock and Kümmel), all on one structure. The junction's potential comes from a slab of 167 atoms, with about 15 Å or more of each crystal, k-points that span 38 Å or more, a Gaussian smearing of 0.1 eV and no search for lower electronic states. Each crystal's potential comes from a bulk run of its own. The plane waves fade out smoothly around 510 eV in r²SCAN, 390 eV in PBEsol and 570 eV in LAK. The conductance per area, G, is averaged over the electrons' energies at 300 K, with the atoms at rest, and is summed over 461 inequivalent k-points in r²SCAN, which the program refined. With G₁ and G₂ the perfect crystals' ballistic conductances, the specific resistance is 1/G − (1/G₁ + 1/G₂)/2, a formula that takes the arriving electrons' directions to be randomised. 1 fΩ m² is 10⁻¹⁵ Ω m². Those sizes and methods are of the cell with 2.36 guests per nm². The clean boundary has the same cutoffs, in its own repeat.", "structure_found_by": "The clean boundary is flat, ordered and at 0 K. 718 trials on interatomic potentials, ranked by the learned potential PET-MAD, proposed its forms, at the crystal's own composition. r²SCAN relaxed the best in a periodic bicrystal, whose boundaries are about 12 Å apart, and this is the lowest that ended soundly, or the simplest that ties with it. It was then set between two perfect crystals at r²SCAN's lattice, which were held at the offset of that bicrystal's grains, and r²SCAN relaxed the 19 Å between them again, in a slab with about 7 Å or more of each. At 0.79 guests per nm², a learned potential proposed the guest's sites, r²SCAN relaxed 6 of them, and the lowest sound one was taken. Each denser cell starts from that site in a smaller repeat, with no new search, so it needn't be the lowest form at its coverage, and whether it would form wasn't calculated. Every cell was relaxed as a bicrystal with guests at one of its two boundaries, whose grains could part and slide, and then between perfect crystals as the clean one was. The guests are an ordered array, and not a random one. The dilute guest had no moment over 0.1 μB, so no cell has spin.", "tests": "On 15 ordered grain boundaries in 11 conductors, 25 Å of each crystal in the slab changed the resistance by at most 0.5%. Relaxing a region about 10 Å thicker around each of those boundaries changed its resistance by at most 2%. As a second code, SIESTA with TBtrans repeated 200 of our smaller ordered boundaries in PBEsol, on the same structures and by the same formula. Of those, 95 had a guest, and 183 were drawn at random. It gave no result on 2 more. Our DFT code's whole resistance differed from SIESTA's by a median 1.3%, and by at most 20%. In seven null tests, in which the guest was the host's own atom in a shaken supercell, the resistance came within 1.5% of the clean boundary's, and our margin for a real change is twice that. Without the refined run, what the guests add in the main method moved by a median 0.2% of the clean boundary's resistance, and by at most 3%, in 51 cells of 19 cases. A null test at copper's coherent twin was then 3.6% off, so without that run the margin is 7% at a boundary that reflects under a tenth.", "lab_check": "We found no usable measurement of what a known amount of an impurity adds to a boundary's resistance. On elemental metals' clean boundaries this method missed its lab check, as in earlier studies, since real polycrystals resisted up to several times as much.", "the_dilute_site": {"about": "In r²SCAN and RPBE, on r²SCAN's structures, scaled to each method's lattice, at a fixed length and at 0 K. A negative energy favours the boundary over the guest's lowest such site in the bulk. No such energy is given in PBEsol, where another form or spin state of the guest at this boundary lies over 0.05 eV below this one. In 20 tests, twice the area moved such an energy by about 0.04 eV on average (3 to 6% of the mean size), and by 0.2 eV at most. The lab check above isn't of these energies.", "sort": "an added atom", "distance_from_the_boundary's_plane_A": 0.37}, "by_coverage": [{"guests_per_nm2": 0.79, "guests'_spacing_along_their_rows_and_between_those_A": [11.3, 11.2], "doubts": ["Some of these results are doubtful; see the notes after them."], "results": {"r²SCAN": {"specific_resistance_fOhm_m2": 1.82, "conductance_per_fOhm_m2": 0.3275, "perfect_crystal's_ballistic_conductance_per_fOhm_m2": 0.812, "percent_of_channels_reflected": 59.7, "program's_estimate_of_the_k_sum's_error_in_the_conductance_percent": 0.8}, "PBEsol": {"specific_resistance_fOhm_m2": 1.75, "conductance_per_fOhm_m2": 0.337, "perfect_crystal's_ballistic_conductance_per_fOhm_m2": 0.82, "percent_of_channels_reflected": 58.9, "program's_estimate_of_the_k_sum's_error_in_the_conductance_percent": 0.9}, "LAK": {"specific_resistance_fOhm_m2": 1.89, "conductance_per_fOhm_m2": 0.3198, "perfect_crystal's_ballistic_conductance_per_fOhm_m2": 0.806, "percent_of_channels_reflected": 60.3, "program's_estimate_of_the_k_sum's_error_in_the_conductance_percent": 0.7}}, "clean_boundary's_specific_resistance_fOhm_m2": {"r²SCAN": 1.98, "PBEsol": 1.9, "LAK": 2.05}, "added_resistance_fOhm_m2": {"r²SCAN": -0.16, "PBEsol": -0.15, "LAK": -0.17}, "added_as_percent_of_the_clean": {"r²SCAN": -8, "PBEsol": -8, "LAK": -8}, "agreement": "All 3 methods with a value have it lower the resistance, by 8%.", "in_r²SCAN": {"guest's_neighbours_within_1.25_times_its_shortest_bonds_A": {"Si": [1.83, 1.86, 1.87], "Co": [1.89]}, "widening_over_the_clean_boundary_A": 0.04, "grains'_slide_from_the_start_A": 0.01, "largest_change_in_a_distance_under_3.5_A_from_the_start_A": 0.02, "guest's_Bader_charge_e": -2.36}, "notes_on_the_results": {"doubts": ["In r²SCAN and PBEsol and LAK this cell or the clean one lacks the second, refined self-consistent run, so their difference is less sure."]}}, {"guests_per_nm2": 2.36, "guests'_spacing_along_their_rows_and_between_those_A": [3.8, 11.3], "doubts": ["Some of these results are doubtful; see the notes after them."], "results": {"r²SCAN": {"specific_resistance_fOhm_m2": 1.62, "conductance_per_fOhm_m2": 0.3511, "perfect_crystal's_ballistic_conductance_per_fOhm_m2": 0.812, "percent_of_channels_reflected": 56.8, "program's_estimate_of_the_k_sum's_error_in_the_conductance_percent": 0.7}, "PBEsol": {"specific_resistance_fOhm_m2": 1.58, "conductance_per_fOhm_m2": 0.3575, "perfect_crystal's_ballistic_conductance_per_fOhm_m2": 0.82, "percent_of_channels_reflected": 56.4, "program's_estimate_of_the_k_sum's_error_in_the_conductance_percent": 0.8}, "LAK": {"specific_resistance_fOhm_m2": 1.66, "conductance_per_fOhm_m2": 0.345, "perfect_crystal's_ballistic_conductance_per_fOhm_m2": 0.806, "percent_of_channels_reflected": 57.2, "program's_estimate_of_the_k_sum's_error_in_the_conductance_percent": 0.7}}, "clean_boundary's_specific_resistance_fOhm_m2": {"r²SCAN": 1.98, "PBEsol": 1.9, "LAK": 2.05}, "added_resistance_fOhm_m2": {"r²SCAN": -0.37, "PBEsol": -0.32, "LAK": -0.4}, "added_as_percent_of_the_clean": {"r²SCAN": -18, "PBEsol": -17, "LAK": -19}, "agreement": "All 3 methods with a value have it lower the resistance, by 17% to 19%.", "in_r²SCAN": {"guest's_neighbours_within_1.25_times_its_shortest_bonds_A": {"Si": [1.85, 1.87, 1.88], "Co": [1.88]}, "widening_over_the_clean_boundary_A": 0.15, "grains'_slide_from_the_start_A": 0.16, "largest_change_in_a_distance_under_3.5_A_from_the_start_A": 0.17, "guest's_Bader_charge_e": -2.31}, "notes_on_the_results": {"doubts": ["In r²SCAN and PBEsol and LAK this cell or the clean one lacks the second, refined self-consistent run, so their difference is less sure."]}}], "the_boundary": {"about": "In r²SCAN, for the clean boundary in the periodic bicrystal. A bond joins unlike atoms within 2.88 Å. An atom is disturbed if its neighbours lie, as a root mean square, over a tenth of the shortest bond from their places in either grain.", "lattice_constants_A": [5.316, 5.316, 5.316], "energy_J_m2": 0.974, "excess_volume_A3_per_A2": 0.09, "repeat's_area_A2": 42.4, "the_boundary's_plane_is": "a glide plane", "disturbed_atoms_per_nm2": 51.9, "net_bonds_missing_per_nm2": 9.4, "shortest_distances_A": {"bicrystal": {"Co–Co": 2.78, "Co–Si": 2.17, "Si–Si": 2.36}, "bulk": {"Co–Co": 3.76, "Co–Si": 2.3, "Si–Si": 2.66}}}, "structure_at_2.36_guests_per_nm2": {"guest's_place_among_the_atoms_between_counted_from_0": 31, "repeat_in_the_plane_A": [[3.7587, 0.0, 0.0], [0.0, 11.276, 0.0]], "lower_crystal": {"fills_the_heights_below_A": 2.92, "vectors_A": [[-3.7587, 0.0, 0.0], [0.0, -11.276, 0.0], [1.8793, 3.1322, 0.8859]], "atoms_A": [["Co", 0.916, 1.879, -0.403], ["Si", 0.916, 1.252, 1.812], ["Si", 0.916, -0.001, 6.242]]}, "atoms_between_A": [["Co", 0.917, 3.138, 3.138], ["Si", 2.796, 1.887, 3.56], ["Si", 0.917, 7.52, 3.59], ["Co", 2.796, 6.27, 4.032], ["Si", 0.917, 5.02, 4.469], ["Si", 2.797, 10.635, 4.468], ["Co", 0.918, 9.387, 4.921], ["Si", 2.797, 8.133, 5.393], ["Si", 0.918, 2.524, 5.351], ["Co", 2.798, 1.259, 5.761], ["Si", 0.918, 0.003, 6.228], ["Si", 2.797, 5.661, 6.25], ["Co", 0.918, 4.422, 6.698], ["Si", 2.797, 3.149, 7.063], ["Si", 0.918, 8.751, 7.134], ["Co", 2.798, 7.499, 7.641], ["Si", 2.799, 0.601, 7.956], ["Si", 0.918, 6.247, 8.111], ["Co", 0.92, 10.642, 8.442], ["Si", 0.918, 3.77, 8.889], ["Si", 2.799, 9.421, 8.913], ["Co", 2.798, 2.49, 9.233], ["Si", 0.92, 1.266, 9.739], ["Si", 2.797, 6.918, 9.832], ["Co", 0.917, 5.637, 10.41], ["Si", 2.796, 4.338, 10.527], ["Si", 0.921, 10.091, 10.664], ["Co", 2.8, 8.844, 11.165], ["Si", 2.801, 1.869, 11.444], ["Si", 0.92, 7.685, 11.461], ["Co", 0.922, 0.699, 11.974], ["C", 2.8, 3.549, 12.227], ["Si", 2.8, 10.756, 12.328], ["Si", 2.81, 5.298, 12.914], ["Co", 0.93, 6.431, 13.244], ["Si", 2.807, 7.83, 13.387], ["Si", 0.927, 2.124, 13.682], ["Co", 2.807, 3.381, 14.102], ["Si", 0.927, 4.606, 14.621], ["Si", 2.806, 10.178, 14.626], ["Co", 0.927, 0.148, 14.764], ["Si", 2.806, 1.456, 15.368], ["Si", 0.927, 7.046, 15.408], ["Co", 2.806, 8.289, 15.732], ["Si", 0.927, 9.561, 16.219], ["Si", 2.806, 3.941, 16.338], ["Co", 0.927, 5.188, 16.789], ["Si", 0.927, 0.768, 17.064], ["Si", 2.806, 6.45, 17.16], ["Co", 2.806, 2.003, 17.567], ["Si", 2.806, 8.917, 17.993], ["Si", 0.927, 3.264, 18.05], ["Co", 0.927, 10.177, 18.414], ["Si", 2.807, 0.146, 18.91], ["Si", 0.927, 5.816, 18.97], ["Co", 2.807, 7.075, 19.369], ["Si", 0.928, 8.323, 19.796], ["Si", 2.807, 2.648, 19.793], ["Co", 0.928, 3.909, 20.252], ["Si", 2.807, 5.17, 20.684], ["Si", 0.928, 10.797, 20.657], ["Co", 2.807, 0.769, 21.126], ["Si", 0.928, 2.023, 21.565], ["Si", 2.808, 7.676, 21.584], ["Co", 0.929, 8.927, 22.015]], "upper_crystal": {"fills_the_heights_above_A": 22.235, "vectors_A": [[3.7587, 0.0, 0.0], [0.0, 11.276, 0.0], [-1.8793, -3.1322, 0.8859]], "atoms_A": [["Co", 2.808, 9.546, 12.269], ["Si", 2.808, 10.173, 14.484], ["Si", 2.808, 11.426, 18.913]]}}, "run_times": ["r²SCAN relaxation between two leads, in our DFT code (112 atoms): 14 s on one H200.", "r²SCAN relaxation of a bicrystal and its third vector, in our DFT code, 4 runs (84 to 253 atoms): 21 to 200 s each on 32 vCPUs (AMD EPYC, Intel Xeon).", "r²SCAN relaxation between two leads, in our DFT code, 2 runs (113 to 337 atoms): 102 to 1,647 s each on 32 vCPUs (AMD EPYC, AMD EPYC 9755).", "r²SCAN transmission in our DFT code (499 atoms): 639 s on one H100.", "PBEsol transmission in our DFT code (499 atoms): 499 s on one H100.", "LAK transmission in our DFT code (499 atoms): 2,418 s on one H100.", "r²SCAN transmission in our DFT code, 2 runs (166 to 167 atoms): 601 to 2,724 s each on 32 vCPUs (AMD EPYC, AMD EPYC 9755).", "PBEsol transmission in our DFT code, 2 runs (166 to 167 atoms): 868 to 2,144 s each on 32 vCPUs (AMD EPYC 9755).", "LAK transmission in our DFT code, 2 runs (166 to 167 atoms): 1,229 to 2,955 s each on 32 vCPUs (AMD EPYC 9755)."]}